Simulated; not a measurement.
{"formula": "BaNd2O4", "space_group": "Pnma", "property": "Bader charges", "method": {"name": "r²SCAN, with Bader's analysis of the density", "program": "our DFT code", "known_error": "In our tests on ten compounds of lanthanides with 4f in the core, our DFT code's charge on the lanthanide was 0.03 to 0.08 e higher than VASP's, and no other element's differed by more."}, "notes": ["A Bader charge is not an oxidation state: in a salt it's usually smaller, and in an alloy it also counts how the atoms share the space.", "Our own script averages the atoms' charges, and gives any maximum of the density on a bond between two like atoms of a non-metal or metalloid to those atoms.", "The remaining notes are on the crystal's structure and ground state.", "Nd is calculated as trivalent, with its 4f electrons held in the core, so their moment and levels are left out. Its PAW file is pslibrary's, regenerated with an added f projector that was set by agreement with VASP.", "The gap in r²SCAN is usually too narrow, but the 4f levels that are left out, above all Pr's and Tb's, can really lie inside a wide gap, and make the real one narrower still."], "caution": "The crystal's structure or ground state is in some doubt; see the notes after the results.", "values": {"mean_charges_e": {"Ba": 1.52, "Nd": 2.14, "O": -1.45}, "mean_basin_volumes_Å3": {"Ba": 23.4, "Nd": 16.9, "O": 15.8}}, "structure": {"cell": {"a": 10.631, "b": 3.617, "c": 12.523}, "sites": [["Ba", "4c", 0.2495, 0.25, 0.1473], ["Nd", "4c", 0.075, 0.25, 0.8874], ["Nd", "4c", 0.0811, 0.25, 0.389], ["O", "4c", 0.0705, 0.25, 0.5771], ["O", "4c", 0.2873, 0.25, 0.8284], ["O", "4c", 0.376, 0.25, 0.5179], ["O", "4c", 0.4869, 0.25, 0.2828]], "relaxed_in": "r²SCAN", "starting_structure": "a calculated one from the Materials Project"}, "ground_state": {"method": "r²SCAN", "program": "our DFT code", "energy_above_hull_meV_per_atom": 0, "magnetic_order_without_4f_moments": "none"}, "notes_on_the_results": {"notes": ["The remaining notes are on the crystal's structure and ground state.", "Learned potentials relaxed some other structures of this formula and put them higher, and DFT didn't calculate them, so one may still be lower."]}, "run_times": {"this_property": ["Our DFT code, r²SCAN single point with Bader charges (28 atoms, 90 k-points): 17 s on 16 vCPUs (AMD EPYC)."]}}